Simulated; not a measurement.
{"formula": "MgV3O(PO4)3", "space_group": "P2_1", "property": "relaxed structure and formation energy", "method": {"name": "r²SCAN+U (U = 1 eV on V)", "program": "dft", "known_error": "On oxides and halides with a U in our tests, it missed measured formation enthalpies by 0.03 eV per atom and volumes by 1% on average. Its competing phases and elements may have used any of our builds. Put on one zero, their energies agreed within 0.13 meV per atom in nine of ten, but about one magnetic run in fifty ended in another state."}, "notes": ["A learned potential took the relaxation's first steps, and DFT finished it. No distortion of lower symmetry was looked for, except any that an order of spins or orbitals brings, so the crystal may be unstable against one.", "The hull is built from a list of measured and predicted phases of these elements, in the same method. Most of those were relaxed by a learned potential and then loosely by DFT, which in a few left the potential's cell as it was.", "The energies of the metals with a U, and of O₂, F₂ and Cl₂, each have a shift that is fitted to measured formation enthalpies.", "A label such as V1 counts that element's sites, in the structure's order.", "The formation energy is relative to hcp Mg, V's fitted energy, black P (measured enthalpies usually start from red P or else from white P, which lies higher) and O₂'s fitted energy.", "In our tests on oxides, the gap in r²SCAN with a U missed measured ones by 0.5 eV on average, and was about as often too wide as too narrow.", "r²SCAN+U can choose the wrong magnetic order, or give one to a crystal that really has none.", "With a U, an order of the d orbitals can distort a crystal far more than it really does."], "caution": "Some of these results are doubtful; see the notes after them.", "structure": {"cell": {"a": 7.335, "b": 6.264, "c": 10.598, "beta": 100.33}, "sites": [["Mg", "2a", 0.1201, 0, 0.1444], ["V", "2a", 0.1371, 0.0008, 0.7993], ["V", "2a", 0.2726, 0.5031, 0.4465], ["V", "2a", 0.4994, 0.2529, 0.0006], ["P", "2a", 0.1924, 0.5024, 0.1222], ["P", "2a", 0.2234, 0.5014, 0.7694], ["P", "2a", 0.2768, 0.0025, 0.5185], ["O", "2a", 0.0036, 0.9974, 0.9607], ["O", "2a", 0.0968, 0.6873, 0.797], ["O", "2a", 0.098, 0.3154, 0.798], ["O", "2a", 0.1504, 0.5059, 0.258], ["O", "2a", 0.1544, 0.0024, 0.6207], ["O", "2a", 0.2315, 0.1988, 0.4317], ["O", "2a", 0.2315, 0.8073, 0.4309], ["O", "2a", 0.2773, 0.5021, 0.6399], ["O", "2a", 0.2894, 0.7138, 0.0998], ["O", "2a", 0.2923, 0.2913, 0.103], ["O", "2a", 0.3727, 0.0059, 0.9106], ["O", "2a", 0.3991, 0.5023, 0.8765], ["O", "2a", 0.4821, 0.0027, 0.5848]], "relaxed_in": "r²SCAN+U (U = 1 eV on V)", "before_relaxation": {"source": "a calculated one from the Alexandria database", "space_group": "P2_1/m", "cell": {"a": 7.499, "b": 6.324, "c": 10.779, "beta": 100.04}, "sites": [["Mg", "2e", 0.3844, 0.25, 0.8615], ["V", "2a", 0, 0, 0], ["V", "2e", 0.3665, 0.25, 0.2002], ["V", "2e", 0.7735, 0.25, 0.449], ["P", "2e", 0.2207, 0.25, 0.4791], ["P", "2e", 0.6938, 0.25, 0.1249], ["P", "2e", 0.7233, 0.25, 0.771], ["O", "2e", 0.0179, 0.25, 0.4171], ["O", "2e", 0.1257, 0.25, 0.0876], ["O", "2e", 0.3388, 0.25, 0.3759], ["O", "2e", 0.4999, 0.25, 0.0424], ["O", "2e", 0.6524, 0.25, 0.2598], ["O", "2e", 0.7734, 0.25, 0.642], ["O", "2e", 0.8964, 0.25, 0.8761], ["O", "4f", 0.2106, 0.5386, 0.8976], ["O", "4f", 0.2688, 0.0548, 0.565], ["O", "4f", 0.4021, 0.5643, 0.2004]]}}, "values": {"formation_energy_eV_per_atom": -2.592, "energy_above_hull_meV_per_atom": 61, "band_gap_eV": 0.87, "gap_is_direct": true, "least_direct_gap_eV": 0.87, "density_g_per_cm3": 3.31, "volume_Å3_per_atom": 11.97, "magnetic_order": "ferromagnetic", "kind_of_order_is_decided_in_this_method": false, "net_moment_μB_per_formula_unit": 6.0, "dimensions_of_bonding": 3, "is_polar": false, "nearest_neighbours_Å": {"P–O": 1.49, "V–O": 1.89, "Mg–O": 1.98}, "neighbours": {"Mg": "5 O at 1.98 to 2.31 Å", "V1": "6 O at 1.91 to 2.12 Å [VO₆ octahedron, uneven bonds, angles 69 to 113°]", "V2": "5 O (1 at 1.89, 2 at 1.93 and 2 at 2.04 Å) [VO₅ square pyramid]", "V3": "6 O at 1.96 to 2.09 Å [VO₆ octahedron, angles 78 to 103°]", "P1, P2 and P3": "4 O at 1.49 to 1.56 Å", "O1, O2 and O3": "1 P at 1.55 Å, 1 Mg at 1.98 to 2.16 Å and 1 V at 1.99 to 2.12 Å", "O4 and O12": "1 P at 1.52 to 1.56 Å and 2 V at 2.04 to 2.09 Å", "O5, O6, O7, O8 and O13": "1 P at 1.49 to 1.54 Å and 1 V at 1.89 to 2.04 Å (P–O–V 136 to 164°)", "O9 and O10": "1 P at 1.54 Å, 1 V at 2.03 to 2.05 Å and 1 Mg at 2.28 to 2.31 Å", "O11": "3 V (1 at 1.91, 1 at 1.96 and 1 at 1.99 Å)"}, "shortest_distances_of_other_pairs_Å": {"V–V": 3.13, "Mg–V": 3.68}, "lowest_mixture_of_other_formulas": [{"formula": "Mg3V4(PO4)6", "space_group": "P-1", "share_of_atoms": 0.617, "formation_energy_eV_per_atom": -2.71, "structure_is_from": "the Materials Project"}, {"formula": "V4O3(PO4)2", "space_group": "P-1", "share_of_atoms": 0.283, "formation_energy_eV_per_atom": -2.559, "structure_is_from": "our own calculations"}, {"formula": "VPO4", "space_group": "Cmcm", "share_of_atoms": 0.1, "formation_energy_eV_per_atom": -2.574, "structure_is_from": "the Materials Project"}], "energy_above_that_mixture_meV_per_atom": 61}, "notes_on_the_results": {"notes": ["The crystal's structure is within 0.1 Å of space group P2_1/m.", "The crystal's relaxation began in space group P2_1/m with 40 atoms in the primitive cell, and didn't keep that symmetry.", "Through its 5 O, Mg shares an edge with 1 P, and corners with 5 V and 3 P. Through its 6 O, V1 shares an edge with 1 P, and corners with 3 Mg, 3 V (V–O–V 122 to 128°) and 3 P. Through its 5 O, V2 shares corners with 1 V (V–O–V 122°) and 5 P. Through its 6 O, V3 shares edges with 2 V, and corners with 2 Mg, 2 V (V–O–V 125 to 128°) and 4 P. Through its 4 O, P1 shares an edge with 1 V, and corners with 3 Mg and 3 V. Through its 4 O, P2 shares an edge with 1 Mg, and corners with 5 V. Through its 4 O, P3 shares corners with 4 V.", "No other structure of this formula was found to lie lower.", "The magnetic order is undecided, since the lowest states are too close to rank with confidence.", "Occupations of the d shells' natural orbitals, out of 1 for each spin, with U = 1 eV on V: V3, majority 0.99 × 2, 0.28, 0.20, 0.19 and minority 0.21, 0.17, 0.09, 0.06, 0.05; V1, majority 0.99, 0.95, 0.25, 0.22, 0.15 and minority 0.21, 0.19, 0.10, 0.08, 0.06; V2, majority 0.99 × 2, 0.25, 0.17, 0.16 and minority 0.20, 0.15, 0.12, 0.07, 0.06.", "The electrons with a U may settle in several states, and this is the lowest that a search found in this cell. The orbitals with a U have less symmetry than the starting structure, and the atoms were free to follow.", "The band gap is direct, at the zone-boundary point k = (0.5, 0, −0.5). Both edges of the gap belong to the majority spin. Here k is in the reciprocal axes of the conventional cell."]}, "run_times": {"relaxation_and_ground_state": ["The learned potential PET-OMat, first guess at the structure, which DFT may not use (40 atoms): 18 s on 4 vCPUs (AMD EPYC).", "r²SCAN+U single point, 52 runs: from 14 s (40 atoms, 18 k-points, spin-polarised) to 92 s (40 atoms, 96 k-points, spin-polarised) on 16 vCPUs (AMD EPYC), summing to 45 min.", "r²SCAN+U single point, 2 runs (40 atoms, 12 k-points, spin-polarised, light settings): 29 to 40 s each on 4 vCPUs (AMD EPYC).", "r²SCAN+U search for the lowest filling of the orbitals, 3 runs (40 atoms, 8 k-points, spin-polarised, light settings): 55 s to 17 min each on 4 vCPUs, summing to 25 min.", "r²SCAN+U relaxation, 9 runs (spin-polarised): from 49 s (40 atoms, 48 k-points, 2 steps) to 4.9 min (40 atoms, 48 k-points, 17 steps) on 16 vCPUs (AMD EPYC), summing to 22 min.", "r²SCAN+U single point with band energies, 2 runs (40 atoms, 80 k-points, spin-polarised): 57 s (bands at 10 k-points) and 2.7 min (bands at 99 k-points) on 16 vCPUs (AMD EPYC).", "Together these used 21 vCPU-hours."]}}